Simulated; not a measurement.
{"formula": "C3H9Cl3MnN2O2", "space_group": "Pca2_1", "property": "surface energy and band edges", "of": {"face": "(1 0 1)", "terminations": ["H (out of H2O), with HCl at 0.66 Å, O (out of CHNO) at 0.87 Å, H at 1.15 Å, H (out of C3H6N2Cl) at 1.37 Å, Cl at 1.93 Å, HO at 2.02 Å, Mn2C at 2.33 Å, H2ClO at 2.71 Å, CH at 3.08 Å, NCl at 3.32 Å and H2O at 3.57 Å beneath it as cut", "H, with H at 0.25 Å, C3H5N2Cl (out of C3H6N2Cl) at 0.42 Å, CHN (out of CHNO) at 0.91 Å, HCl at 1.49 Å, HO (out of H2O) at 1.76 Å and NCl at 2.02 Å beneath it as cut"]}, "method": {"name": "r²SCAN+U+rVV10 (U = 1.7 eV on Mn) on a slab", "program": "dft"}, "notes": ["The cut isn't flat, but goes round some atoms.", "The slab's two sides differ, so its energy and stress are their means, and any pair of numbers is in the order of the terminations.", "With a U, the d or f electrons at a face may have several states, and no other was sought.", "The slab is bare and stoichiometric. A learned potential (PET-OMat) chose its cut.", "The remaining notes are on the crystal's structure and ground state.", "In our tests on oxides of divalent Mn or Ni, the gap in r²SCAN with a U was mostly too narrow, by up to 1.8 eV.", "r²SCAN+U+rVV10 can choose the wrong magnetic order, or give one to a crystal that really has none."], "caution": "Some of these results are doubtful; see the notes after them.", "structure": {"cell": {"a": 11.466, "b": 9.199, "c": 9.003}, "sites": [["N", "4a", 0.0391, 0.058, 0], ["N", "4a", 0.1176, 0.8587, 0.072], ["H", "4a", -0.017, 0.1304, 0.9508], ["H", "4a", 0.0331, 0.1485, 0.4317], ["H", "4a", 0.1264, 0.6643, 0.6477], ["H", "4a", 0.13, 0.7495, 0.0859], ["H", "4a", 0.1424, 0.3503, 0.5102], ["H", "4a", 0.1553, 0.2078, 0.1076], ["H", "4a", 0.1887, 0.6606, 0.8019], ["H", "4a", 0.2031, 0.3474, 0.354], ["H", "4a", 0.2571, 0.9491, 0.2025], ["Mn", "4a", 0.0023, 0.5176, 0.3266], ["C", "4a", 0.0312, 0.9141, 0.9917], ["C", "4a", 0.1326, 0.096, 0.0873], ["C", "4a", 0.1825, 0.9694, 0.133], ["O", "4a", 0.1119, 0.6608, 0.7548], ["O", "4a", 0.1268, 0.3528, 0.4031], ["Cl", "4a", 0.103, 0.5038, 0.0757], ["Cl", "4a", 0.1374, 0.2919, 0.7423], ["Cl", "4a", 0.1473, 0.7084, 0.4138]], "relaxed_in": "r²SCAN+U+rVV10 (U = 1.7 eV on Mn)", "starting_structure": "a measured one from the Crystallography Open Database", "slab": {"atoms": 240, "thickness_A": 21.2, "surface_cell": {"a": 9.2, "b": 14.58, "gamma": 90.0}}}, "values": {"mean_surface_energy_J_per_m2": null, "ionisation_energy_eV": null, "electron_affinity_eV": null}, "ground_state": {"method": "r²SCAN+U+rVV10", "program": "dft", "energy_above_hull_meV_per_atom": 128, "magnetic_order": "antiferromagnetic"}, "notes_on_the_results": {"notes": ["As cut, the slab has an electric field inside, from a polar cut or from charge that passes between its sides, and it wasn't relaxed. Another termination of this face needn't have one. Such a field tilts a slab's levels, and makes its energy depend on its thickness. So its figures are unreliable, and none is given as a value.", "The cut breaks 1.5 Mn–Cl (2.55 Å) bonds per nm², besides 7.5 H–Cl (2.13 to 2.18 Å) contacts, for the two new faces together."], "on_the_method": {"known_error": "None applies, since it gives no value."}}, "run_times": {"this_property": ["The learned potential PET-OMat, first guess at the structure, which DFT may not use (80 atoms): 31 s on 4 vCPUs (AMD EPYC).", "The learned potential PET-OMat, screening and relaxations of candidate slabs, 8 runs: from 9 s (at most 96 atoms) to 17 min (at most 200 atoms, 6 faces) on 16 vCPUs, summing to 58 min.", "r²SCAN+U+rVV10 relaxation in a fixed cell, 3 runs (4 k-points, spin-polarised, cell with vacuum): from 39 s (80 atoms, 9 steps) to 19 min (160 atoms, 25 steps) on 16 vCPUs, summing to 24 min.", "r²SCAN+U+rVV10 single point, 11 runs (spin-polarised): from 15 s (80 atoms, 4 k-points, cell with vacuum) to 7.7 min (240 atoms, 6 k-points, cell with vacuum) on 16 vCPUs, summing to 29 min.", "r²SCAN+U+rVV10 single point with band energies, 2 runs (spin-polarised): 39 s (80 atoms, 8 k-points, bands at 1 k-point) and 6.6 min (160 atoms, 9 k-points, bands at 14 k-points, cell with vacuum) on 16 vCPUs (Intel Xeon).", "HSE06 single point with band energies (80 atoms, 4 k-points, bands at 1 k-point, spin-polarised): 2.3 min on 32 vCPUs (Intel Xeon).", "HSE06 single point (80 atoms, 4 k-points, spin-polarised, cell with vacuum): 3.2 min on 16 vCPUs (Intel Xeon).", "Together these used 34 vCPU-hours.", "These runs were for 5 cuts of its faces together."]}}